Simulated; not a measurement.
{"formula": "C16H48Si8", "space_group": "P-1", "property": "refractive index and optical absorption", "method": {"name": "r²SCAN+rVV10 by independent particles, moved to HSE06's gap, without excitons, local fields, phonons or spin–orbit coupling", "program": "dft", "known_error": "In our tests on three crystals of molecules or rare-gas atoms the refractive index was 6 to 9% too high, partly because their relaxed cells are denser than the measured ones."}, "notes": ["The onsets rest on HSE06's gap, which is too narrow in such crystals, and leave out excitons, which lower a real edge and so take back much of that error, or reverse it. In our two tests, that gap lay 0.3 and 0.4 eV above the measured edge of absorption.", "Coordinates of k are in the reciprocal axes of the conventional cell.", "The remaining notes are on the crystal's structure and ground state.", "In a crystal of molecules, the gap in r²SCAN+rVV10 was typically 35 to 45% narrower than by G₀W₀ in our tests."], "caution": "The crystal's structure or ground state is in some doubt; see the notes after the results.", "structure": {"cell": {"a": 9.045, "b": 9.031, "c": 9.686, "alpha": 77.37, "beta": 84.72, "gamma": 65.63}, "sites": [["Si", "2i", -0.0038, 0.1565, 0.0662], ["Si", "2i", 0.0476, 0.8748, 0.1619], ["Si", "2i", 0.1454, 0.1707, 0.6748], ["Si", "2i", 0.3128, 0.7001, 0.2421], ["C", "2i", 0.1061, 0.1609, 0.4906], ["C", "2i", 0.1899, 0.6939, 0.8564], ["C", "2i", 0.1298, 0.3856, 0.6723], ["C", "2i", 0.1666, 0.2226, 0.0776], ["C", "2i", 0.3497, 0.4765, 0.2565], ["C", "2i", 0.3558, 0.7263, 0.4197], ["C", "2i", 0.3591, 0.0161, 0.7203], ["C", "2i", 0.4647, 0.7481, 0.1155], ["H", "2i", -0.0088, 0.2592, 0.4489], ["H", "2i", 0.0099, 0.4784, 0.6363], ["H", "2i", 0.104, 0.0421, 0.4858], ["H", "2i", 0.1695, 0.6976, 0.7459], ["H", "2i", 0.2196, 0.567, 0.9148], ["H", "2i", 0.1248, 0.3565, 0.0379], ["H", "2i", 0.1482, 0.4006, 0.7773], ["H", "2i", 0.203, 0.1762, 0.4202], ["H", "2i", 0.2706, 0.4391, 0.3353], ["H", "2i", 0.205, 0.1968, 0.1871], ["H", "2i", 0.28, 0.6919, 0.5039], ["H", "2i", 0.2952, 0.7222, 0.8606], ["H", "2i", 0.2203, 0.4136, 0.6009], ["H", "2i", 0.3299, 0.4514, 0.1559], ["H", "2i", 0.2727, 0.1613, 0.0156], ["H", "2i", 0.3373, 0.854, 0.418], ["H", "2i", 0.3795, 0.8967, 0.6956], ["H", "2i", 0.3893, 0.9945, 0.8316], ["H", "2i", 0.4753, 0.3973, 0.2887], ["H", "2i", 0.4643, 0.7175, 0.0126], ["H", "2i", 0.4134, 0.3237, 0.8401], ["H", "2i", 0.4827, 0.6468, 0.4476], ["H", "2i", 0.4444, 0.0608, 0.6567], ["H", "2i", 0.4419, 0.8793, 0.0986]], "relaxed_in": "r²SCAN+rVV10", "starting_structure": "a measured one from the Crystallography Open Database"}, "values": {"refractive_index_at_long_wavelengths": 1.73, "electronic_permittivity": 3.0, "refractive_index_at_589_nm": 1.77, "refractive_index_at_589_nm_by_polarisation": {"at 25° from b": 1.75, "at 23° from a": 1.75, "at 40° from c": 1.81}, "birefringence_at_long_wavelengths": 0.053, "birefringence_at_589_nm": 0.067, "abbe_number": 27, "onset_of_direct_absorption_at_1_per_μm_eV": 4.97, "onset_above_band_gap_eV": 0.54, "onset_of_direct_absorption_at_10_per_μm_eV": 5.22, "direct_absorption_at_589_nm_per_μm": 0, "efficiency_of_an_ideal_solar_cell_0.5_μm_thick_by_direct_absorption_percent": 0.0}, "ground_state": {"method": "r²SCAN+rVV10", "program": "dft", "energy_above_hull_meV_per_atom": 57, "magnetic_order": "none"}, "notes_on_the_results": {"notes": ["Every transition is moved up by 0.67 eV, which makes the least direct gap 4.49 eV, as in HSE06. The band gap in HSE06 is 4.43 eV, and without phonons nothing is absorbed between the two.", "The transition across r²SCAN+rVV10's least direct gap, at the zone-boundary point k = (0.5, 0, 0.5), is forbidden or nearly so: its Kane energy 2|p|²/m is under 0.01 eV. The first transition at that point whose mean Kane energy is 1 eV or more lies 0.80 eV higher.", "Direct absorption that is under 1 per μm, but can still matter in a thick piece, begins at the least direct gap of 4.49 eV.", "Some polarisation reaches 1 per μm at 4.77 eV, and at 5.27 eV all of them do, a spread of 0.50 eV. The first polarisation lies at 15° from c and the last at 20° from a, 71° apart. In between, the strongest absorption falls back to 0.27 per μm, at 4.92 eV.", "Up to 11 eV, the mean ε₂, smoothed by 0.1 eV, has peaks of 3.8 at 5.3 eV, 4.2 at 6.8 eV and 2.4 at 8.8 eV.", "The remaining notes are on the crystal's structure and ground state.", "The crystal's relaxation moved far from the starting structure.", "Its volume ends 6% smaller than in the measured structure from which it began. The calculation leaves out thermal and zero-point expansion."]}, "run_times": {"this_property": ["HSE06 single point with band energies (72 atoms, 8 k-points, bands at 5 k-points): 39 s on 32 vCPUs (Intel Xeon).", "r²SCAN+rVV10 single point with independent-particle optics (72 atoms, 3×3×3 k-mesh, 244 bands, k·p interpolation between the k-points): 1.9 min on 16 vCPUs (Intel Xeon).", "r²SCAN+rVV10 single point with independent-particle optics (72 atoms, 3×3×3 k-mesh, 1 k-point for the optics, 108 empty bands): 24 s on 16 vCPUs (AMD EPYC).", "Together these used 58 vCPU-minutes."]}}